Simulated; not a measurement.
{"material": "amorphous SiO₂/largely crystalline HfO₂ with an oxide layer of 75% Sc and 25% Zr", "family": "dipole layers between amorphous silica and largely crystalline hafnia", "design": {"dopant": "Sc", "codopant": "Zr", "share": 25}, "added_cations_1e14_per_cm2": {"Sc": 5.44, "Zr": 1.81}, "method": "Learned potentials made this structure. NEP89 quenched the two films, and PET-MAD relaxed them, and then, with every mass set to 25 u, melted the middle of the stack at 5000 K, held it at 3200 K for 4.5 ps, cooled it to 1400 K in 9 ps and then to 100 K, and relaxed it. r²SCAN at 500 eV (PAW, Γ point, dipole correction) then relaxed it for up to 12 steps, towards 0.12 eV/Å. Atoms tagged 0 stayed where the potentials put them, and those tagged 2 moved as one body. The undoped stacks' and crystalline oxides' values were calculated beforehand in the DFT code, with the same PAW files. A threshold shift is the vacuum step of a blank, which is the same stack with a layer of HfO₂, less this stack's.", "check_against_measurements": "This method missed its check: for six elements, differences between mean shifts were 0.32 V off, where 0.25 was allowed and predicting no change gives 0.44. That supports a large change's direction, and not its size. The other quantities are unchecked. Measured with Sc alone, in other stacks: −0.05 V for a whole film of its oxide, with fixed charge taken out (Adachi et al., ECS Transactions 11(4), 157, 2007). No measured shift was compared for Zr.", "limits": "There is no silicon channel, gate metal or fixed charge, and the layer was put at the interface by hand. The potentials have no explicit long-range electrostatics. PET-MAD's energies favour large dipoles more than r²SCAN's do, so it probably exaggerates differences between layers. The slab's free faces can set its gap. The melt's height is fixed by an assumed volume for each oxide, which the added thickness mostly repeats.", "note": "This is one small glass. Its step scatters from glass to glass by 0.6 to 1.2 V, depending on the layer, so only the mean of many is a prediction. A state's shares are as the DFT code divides it among the atoms, and another division would give other shares.", "zero_of_the_shifts": "The blank only adds HfO₂ to HfO₂, which should shift nothing, yet its vacuum step lies 0.26 ± 0.05 V from that of the stack with no layer, for an unknown cause. So the zero of these shifts is unsure by about that much, and those from the blank were mostly more negative than the measured ones. This layer's mean shift is negative from the blank and positive from the stack with no layer, so the calculation doesn't show which way it moves a threshold.", "threshold_shift_of_all_cells_V": {"mean": -0.124, "standard_error": 0.065, "cells": 127, "mean_from_the_stack_with_no_layer": 0.14}, "r2SCAN": {"vacuum_step_hafnia_less_silica_eV": -0.822, "slab_gap_eV": 4.405, "highest_filled_state_shares": {"O": 0.95, "Si": 0.01, "Hf": 0.02, "Zr": 0.0, "Sc": 0.02}, "lowest_empty_state_shares": {"O": 0.39, "Si": 0.0, "Hf": 0.6, "Zr": 0.0, "Sc": 0.0}, "threshold_shift_V": -0.129, "largest_force_left_eV_per_angstrom": 0.071, "dopants": {"Sc": {"effective_coordination_number": 4.74, "oxygen_bond_angstrom": 2.072, "share_of_its_oxygens_on_Si": 0.5, "share_of_its_oxygens_on_Hf": 0.62}, "Zr": {"effective_coordination_number": 3.88, "oxygen_bond_angstrom": 2.004, "share_of_its_oxygens_on_Si": 0.33, "share_of_its_oxygens_on_Hf": 0.56}}, "Si_O_Si_bridges": 41, "oxygens_on_one_Si": 14, "O_O_bonds": 0}, "structure_from_the_learned_potentials": {"cell_angstrom": [10.5, 10.5, 29.0], "elements": "O O O O Si O O Si O O O Si O O Si O O Si O O O O O O O O O O Si O Si O Si O O Si O Si O O O O Si O Si O O Si O O Si Si Si O O Si O O O O O Si Si O Si Si O Si Si Si O O O O O O O O O O Hf Hf Hf Hf Hf O Hf O O Hf Hf O O O O O O O O Hf O O O Hf Hf O Hf O O Hf Hf O Hf O O Hf O O O O O O Hf O O Hf Hf Hf O O Hf Hf Hf O Hf O O O O O O O O O Zr O Sc O Sc O O Zr O Sc O Sc O Sc O Sc O O O O O", "tags": "010000101011000010001100101101100111011101101010101010001111111000110110212121212221211122121222221122121221111222212111122112112111222211111221111111111111111111111", "positions_angstrom": [[1.927, 1.31, 7.731], [0.78, 7.886, 17.676], [3.949, 4.829, 5.959], [0.362, 1.265, 5.61], [1.901, 1.433, 6.098], [4.692, 8.739, 5.475], [5.971, 4.195, 13.512], [2.369, 4.428, 6.089], [1.323, 2.092, 12.557], [0.579, 6.617, 7.533], [1.474, 6.746, 11.397], [4.905, 4.694, 14.651], [9.398, 4.539, 7.31], [5.057, 4.369, 8.16], [8.849, 8.543, 6.155], [2.846, 0.21, 5.583], [8.204, 2.09, 13.367], [0.757, 1.27, 8.847], [10.086, 7.746, 5.434], [2.122, 8.178, 5.954], [9.712, 8.356, 10.23], [8.386, 5.931, 12.039], [7.41, 8.107, 5.522], [7.438, 3.297, 8.536], [5.244, 2.791, 10.048], [5.612, 6.641, 6.769], [4.959, 8.411, 10.059], [4.467, 8.773, 12.786], [5.364, 5.053, 6.729], [0.352, 4.795, 12.617], [4.905, 1.306, 10.423], [6.166, 9.104, 7.593], [8.04, 3.655, 7.059], [3.469, 1.517, 11.158], [0.258, 5.093, 9.702], [8.413, 8.317, 9.258], [9.86, 1.13, 8.042], [10.398, 9.673, 10.848], [6.321, 0.965, 11.392], [1.096, 2.38, 9.939], [2.357, 2.89, 5.536], [7.681, 9.78, 9.579], [7.178, 6.139, 11.055], [6.804, 4.389, 6.248], [2.105, 2.506, 11.24], [1.598, 4.3, 7.545], [6.907, 9.046, 11.923], [5.981, 8.136, 6.286], [0.858, 0.065, 17.811], [1.528, 5.65, 5.335], [7.536, 10.274, 11.123], [9.491, 1.085, 6.455], [6.117, 3.854, 9.268], [8.904, 10.156, 6.004], [3.611, 9.394, 7.781], [0.962, 7.053, 6.016], [3.564, 3.763, 14.427], [0.952, 9.29, 11.986], [7.526, 7.065, 9.725], [0.745, 10.404, 9.714], [6.671, 4.761, 10.43], [7.842, 7.825, 15.981], [5.451, 8.266, 11.661], [8.875, 8.168, 7.729], [4.966, 9.235, 8.672], [0.256, 5.11, 8.048], [5.852, 6.721, 11.786], [1.05, 5.176, 11.174], [3.306, 9.262, 6.182], [1.142, 7.792, 12.606], [5.016, 0.289, 9.231], [8.444, 2.309, 6.235], [2.513, 6.54, 23.603], [2.483, 0.099, 19.933], [2.509, 1.291, 23.606], [2.327, 3.222, 16.625], [6.011, 8.981, 23.662], [2.33, 2.627, 19.546], [4.258, 1.331, 21.652], [6.411, 8.627, 15.827], [9.511, 5.169, 22.132], [4.261, 2.584, 23.236], [0.762, 7.833, 23.234], [0.771, 7.757, 15.492], [7.76, 7.834, 23.233], [7.848, 10.436, 18.013], [0.76, 6.716, 19.478], [9.583, 0.07, 19.945], [7.76, 1.333, 21.651], [0.761, 2.583, 23.234], [0.646, 1.39, 19.492], [2.512, 8.981, 23.665], [4.572, 6.251, 14.728], [0.762, 4.055, 21.846], [0.757, 1.332, 21.65], [2.511, 3.732, 23.663], [9.51, 6.538, 23.604], [7.758, 6.583, 21.649], [2.663, 0.977, 15.403], [0.888, 1.48, 16.14], [6.009, 6.54, 23.604], [9.511, 3.729, 23.657], [2.54, 5.45, 20.04], [2.513, 10.419, 22.137], [7.861, 1.247, 19.515], [6.011, 1.291, 23.606], [6.011, 5.17, 22.133], [7.871, 5.306, 17.983], [9.469, 5.379, 20.043], [7.797, 6.745, 19.503], [4.074, 1.339, 19.503], [7.76, 9.306, 21.846], [6.011, 10.42, 22.136], [9.512, 8.978, 23.657], [6.012, 3.731, 23.66], [9.384, 3.978, 18.539], [4.259, 6.581, 21.647], [6.163, 7.953, 19.67], [2.462, 7.907, 19.591], [7.427, 2.876, 18.422], [6.026, 5.361, 19.912], [4.261, 4.054, 21.846], [4.26, 7.832, 23.234], [0.673, 5.801, 15.261], [5.51, 1.466, 14.815], [7.761, 2.584, 23.234], [2.545, 9.215, 17.991], [6.029, 4.365, 18.014], [4.261, 9.304, 21.847], [4.56, 2.92, 18.299], [2.62, 4.217, 18.351], [4.325, 6.918, 19.524], [9.512, 10.419, 22.134], [0.765, 9.306, 21.847], [2.511, 5.169, 22.133], [7.76, 4.056, 21.845], [5.946, 0.493, 19.902], [8.017, 6.479, 15.135], [9.499, 2.627, 20.007], [9.53, 7.864, 19.602], [0.722, 5.056, 18.224], [9.511, 1.287, 23.606], [0.76, 6.58, 21.649], [10.467, 0.291, 14.889], [6.351, 2.281, 13.291], [10.278, 7.576, 13.493], [9.298, 5.848, 13.727], [9.353, 8.552, 15.978], [4.113, 8.118, 14.647], [10.464, 2.421, 17.764], [5.507, 4.074, 16.078], [4.069, 2.059, 16.105], [0.143, 2.901, 14.868], [1.526, 4.183, 14.372], [9.129, 0.107, 11.536], [9.534, 9.199, 18.06], [4.212, 5.522, 18.036], [10.104, 1.492, 13.438], [2.352, 4.138, 11.168], [6.185, 9.18, 17.903], [3.992, 0.428, 17.693], [4.366, 8.318, 18.01], [7.784, 7.816, 17.681], [2.587, 8.619, 16.053], [2.188, 7.768, 13.824]]}, "structure_after_r2SCAN": {"cell_angstrom": [10.5, 10.5, 29.0], "elements": "O O O O Si O O Si O O O Si O O Si O O Si O O O O O O O O O O Si O Si O Si O O Si O Si O O O O Si O Si O O Si O O Si Si Si O O Si O O O O O Si Si O Si Si O Si Si Si O O O O O O O O O O Hf Hf Hf Hf Hf O Hf O O Hf Hf O O O O O O O O Hf O O O Hf Hf O Hf O O Hf Hf O Hf O O Hf O O O O O O Hf O O Hf Hf Hf O O Hf Hf Hf O Hf O O O O O O O O O Zr O Sc O Sc O O Zr O Sc O Sc O Sc O Sc O O O O O", "tags": "010000101011000010001100101101100111011101101010101010001111111000110110212121212221211122121222221122121221111222212111122112112111222211111221111111111111111111111", "positions_angstrom": [[1.927, 1.31, 7.731], [0.67, 7.594, 17.566], [3.949, 4.829, 5.959], [0.362, 1.265, 5.61], [1.901, 1.433, 6.098], [4.692, 8.739, 5.475], [5.932, 4.124, 13.397], [2.369, 4.428, 6.089], [1.337, 2.06, 12.533], [0.579, 6.617, 7.533], [1.439, 6.676, 11.322], [4.822, 4.544, 14.528], [9.398, 4.539, 7.31], [5.057, 4.369, 8.16], [8.849, 8.543, 6.155], [2.846, 0.21, 5.583], [8.198, 2.061, 13.275], [0.757, 1.27, 8.847], [10.086, 7.746, 5.434], [2.122, 8.178, 5.954], [9.708, 8.335, 10.201], [8.422, 5.921, 11.906], [7.41, 8.107, 5.522], [7.438, 3.297, 8.536], [5.267, 2.785, 10.054], [5.612, 6.641, 6.769], [4.947, 8.441, 10.074], [4.463, 8.755, 12.804], [5.364, 5.053, 6.729], [0.308, 4.676, 12.536], [4.906, 1.298, 10.384], [6.166, 9.104, 7.593], [8.04, 3.655, 7.059], [3.461, 1.497, 11.094], [0.226, 5.04, 9.678], [8.401, 8.327, 9.246], [9.86, 1.13, 8.042], [10.42, 9.637, 10.812], [6.325, 0.939, 11.34], [1.065, 2.373, 9.942], [2.357, 2.89, 5.536], [7.695, 9.799, 9.549], [7.162, 6.164, 11.009], [6.804, 4.389, 6.248], [2.111, 2.485, 11.217], [1.598, 4.3, 7.545], [6.918, 9.051, 11.902], [5.981, 8.136, 6.286], [0.758, -0.24, 17.643], [1.528, 5.65, 5.335], [7.549, 10.27, 11.094], [9.491, 1.085, 6.455], [6.115, 3.855, 9.263], [8.904, 10.156, 6.004], [3.611, 9.394, 7.781], [0.962, 7.053, 6.016], [3.513, 3.593, 14.242], [0.964, 9.222, 11.943], [7.474, 7.101, 9.681], [0.768, 10.387, 9.692], [6.624, 4.8, 10.397], [7.725, 7.621, 15.856], [5.451, 8.28, 11.674], [8.875, 8.168, 7.729], [4.966, 9.235, 8.672], [0.256, 5.11, 8.048], [5.869, 6.741, 11.79], [1.032, 5.105, 11.134], [3.306, 9.262, 6.182], [1.113, 7.707, 12.534], [5.043, 0.304, 9.178], [8.444, 2.309, 6.235], [2.387, 6.147, 23.43], [2.376, -0.265, 19.758], [2.383, 0.898, 23.432], [2.259, 2.973, 16.408], [5.884, 8.587, 23.488], [2.223, 2.257, 19.345], [4.132, 0.937, 21.478], [6.286, 8.416, 15.727], [9.385, 4.776, 21.958], [4.135, 2.19, 23.062], [0.636, 7.439, 23.06], [0.687, 7.578, 15.378], [7.634, 7.44, 23.06], [7.735, 10.122, 17.857], [0.633, 6.36, 19.321], [9.468, -0.287, 19.766], [7.634, 0.94, 21.477], [0.635, 2.189, 23.061], [0.524, 1.055, 19.323], [2.385, 8.588, 23.492], [4.475, 6.09, 14.671], [0.636, 3.661, 21.672], [0.631, 0.938, 21.476], [2.385, 3.338, 23.49], [9.384, 6.144, 23.43], [7.632, 6.189, 21.475], [2.637, 0.715, 15.228], [0.849, 1.178, 15.982], [5.883, 6.146, 23.43], [9.385, 3.335, 23.483], [2.41, 5.071, 19.878], [2.387, 10.026, 21.963], [7.736, 0.91, 19.348], [5.884, 0.897, 23.432], [5.885, 4.776, 21.959], [7.754, 4.979, 17.803], [9.343, 5.008, 19.868], [7.678, 6.399, 19.339], [3.962, 0.994, 19.325], [7.634, 8.912, 21.672], [5.885, 10.026, 21.962], [9.385, 8.584, 23.483], [5.885, 3.338, 23.487], [9.26, 3.633, 18.361], [4.133, 6.187, 21.473], [6.041, 7.594, 19.537], [2.34, 7.533, 19.484], [7.305, 2.541, 18.269], [5.903, 4.998, 19.749], [4.134, 3.66, 21.673], [4.134, 7.438, 23.06], [0.587, 5.631, 15.123], [5.501, 1.312, 14.697], [7.635, 2.19, 23.061], [2.429, 8.889, 17.925], [5.923, 4.041, 17.864], [4.135, 8.91, 21.673], [4.465, 2.576, 18.121], [2.494, 3.882, 18.187], [4.203, 6.558, 19.375], [9.386, 10.026, 21.96], [0.639, 8.912, 21.674], [2.385, 4.775, 21.96], [7.634, 3.662, 21.671], [5.826, 0.106, 19.714], [7.916, 6.305, 14.972], [9.38, 2.274, 19.828], [9.404, 7.503, 19.469], [0.605, 4.729, 18.052], [9.385, 0.894, 23.433], [0.634, 6.187, 21.476], [10.422, 0.062, 14.69], [6.343, 2.217, 13.221], [10.235, 7.48, 13.396], [9.265, 5.722, 13.619], [9.236, 8.348, 15.879], [4.045, 7.976, 14.611], [10.396, 2.117, 17.602], [5.414, 3.856, 15.929], [4.018, 1.801, 15.953], [0.091, 2.672, 14.792], [1.475, 3.962, 14.301], [9.154, 0.086, 11.493], [9.416, 8.883, 17.958], [4.08, 5.177, 17.889], [10.07, 1.37, 13.316], [2.365, 4.11, 11.122], [6.035, 8.891, 17.824], [3.908, 0.087, 17.539], [4.236, 7.975, 17.893], [7.654, 7.52, 17.547], [2.481, 8.415, 15.967], [2.157, 7.61, 13.736]]}, "run_times": ["melt and quench of 2 cells with the learned potential PET-MAD, 64 runs (165 atoms): 1,986 to 4,777 s each on 4 vCPUs (AMD EPYC, Intel Xeon).", "r²SCAN relaxation, 128 runs (165 atoms): 116 to 967 s each on 16 vCPUs (AMD EPYC, Intel Xeon).", "HSE06 single point, 4 runs (165 atoms): 430 to 681 s each on 16 vCPUs (AMD EPYC)."]}